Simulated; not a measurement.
{"formula": "CaPdP2O7", "space_group": "Imma", "property": "orbital make-up of the electronic states", "method": {"name": "r²SCAN, with Löwdin's projections of the states", "program": "our DFT code", "known_error": "In our tests on 61 crystals, our DFT code and VASP agreed within 0.05 eV on a centre and 1 point on a share nine times in ten, but another choice of orbitals often changes a share by 10 to 60% of itself, and typically moves a centre by 0.1 eV, or by 0.3 for an early metal's d and 0.7 for a metal's p."}, "notes": ["Our DFT code projects the states on free atoms' orbitals, made orthogonal by Löwdin's method, and our own script averages over energy, so counts and shares are approximate.", "A shell's centre is the mean energy of the middle 80% of its filled states, over all its element's atoms, and its marks are the means around their 10% and 90% points. Its count includes its share of the bonds, so a formally empty shell has one too.", "Energies are from the valence-band top, and states are counted down to −12 eV. A shell may have gaps between its marks, so its centre is a mean and needn't be a level. Weight in a distant band can pull a mark far out, and the centre too.", "The shares of the highest filled and the lowest empty state are means over any states that are degenerate with them. Those within 0.3 eV can differ, since a flatter band nearby can outweigh that state.", "The rest of the states lies in shells that aren't named, such as most elements' outer s, or in no orbital, as between the atoms. Most metals' empty p shells aren't projected on, so their neighbours' counts and shares take in part of that weight.", "The empty d shell of Ca is projected on for the shares, and not for the counts.", "The d shell of Ca is wide enough to take in part of the neighbours' states, so its weight in the filled states can be too high."], "caution": "Some of these results are doubtful; see the notes after them.", "values": {"filled_shells": {"Pd 4d": {"electrons_per_atom": 8.6, "centre_eV": -2.88, "lower_mark_eV": -6.7, "upper_mark_eV": -1.2}, "P 3p": {"electrons_per_atom": 1.1, "centre_eV": -7.45, "lower_mark_eV": -10.6, "upper_mark_eV": -4.2}, "O 2p": {"electrons_per_atom": 5.0, "centre_eV": -5.12, "lower_mark_eV": -8.6, "upper_mark_eV": -2.8}}, "shares_within_0.3_eV_of_the_valence_band_top_percent": {"Pd 4d": 78, "O 2p": 15, "the rest": 6}, "shares_within_0.3_eV_of_the_conduction_band_bottom_percent": {"Pd 4d": 55, "O 2p": 33, "P 3p": 2, "Ca 3d": 1, "the rest": 9}, "shares_of_the_highest_filled_state_percent": {"Pd 4d": 79, "O 2p": 16, "the rest": 6}, "shares_of_the_lowest_empty_state_percent": {"Pd 4d": 56, "O 2p": 29, "P 3p": 3, "Ca 3d": 1, "the rest": 10}}, "structure": {"cell": {"a": 5.873, "b": 12.964, "c": 7.26}, "sites": [["Ca", "4a", 0, 0, 0], ["Pd", "4c", 0.25, 0.25, 0.25], ["P", "8h", 0, 0.1398, 0.5616], ["O", "4e", 0, 0.25, 0.6632], ["O", "8h", 0, 0.0574, 0.703], ["O", "16j", 0.2192, 0.1374, 0.4434]], "relaxed_in": "r²SCAN", "starting_structure": "a calculated one from the Materials Project"}, "ground_state": {"method": "r²SCAN", "program": "our DFT code", "energy_above_hull_meV_per_atom": 0, "magnetic_order": "none"}, "notes_on_the_results": {"notes": ["What a shell has below the lowest energy that is counted, as in the 2s bands of N, O and F, is left out, so its count can be short. That limit may run through a band here, so the marks and centres of P 3p may depend on it.", "The remaining notes are on the crystal's structure and ground state.", "The crystal's relaxation began in space group Pnma with 44 atoms in the primitive cell, and ended within 0.03 Å of the higher symmetry of space group Imma.", "In our tests on compounds of Rh, Ir, Pd, Pt or Au with oxygen or a halogen, so narrow a gap in r²SCAN was typically 45 to 65% narrower than HSE06's, which may itself be too wide."]}, "run_times": {"this_property": ["Our DFT code, r²SCAN single point with density of states, 2 runs (22 atoms, 6×6×6 k-mesh, 11×11×11 k-mesh for the density of states): 45 to 68 s each on 16 vCPUs.", "Of these, the runs added for the analysis of the shells (methods run: r²SCAN) used 18 vCPU-minutes.", "Of these, the runs added for the analysis of the band edges (methods run: r²SCAN) used 12 vCPU-minutes.", "A calculation may also rest on runs that weren't added for it."]}}